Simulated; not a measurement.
{"formula": "Ti6SnBi", "space_group": "Amm2", "property": "plasma frequency and Fermi velocity", "method": {"name": "r²SCAN", "program": "The DFT code and BoltzTraP2 26.3.1", "known_error": "In our tests on 28 metals, its plasma frequencies missed the measured ones by 13% in the median and were mostly too high, most of all in the magnets Fe and FeSn, at 1.7 and 2.6 times the measured."}, "notes": ["BoltzTraP2 interpolated the bands from 132 irreducible k-points. The sums over the Fermi surface are at 300 K, without spin–orbit coupling. The plasma frequency is Drude's, unscreened. All electrons are taken to have one mean free path λ, which isn't calculated. Correlations that make electrons heavier are left out.", "These are the figures of the magnetic order that is given, and can change much with that order.", "The remaining notes are on the crystal's structure and ground state.", "r²SCAN can give a metal moments that are too large, or that the real one lacks, and can choose the wrong order."], "caution": "The crystal's structure or ground state is in some doubt; see the notes after the results.", "structure": {"cell": {"a": 4.764, "b": 6.264, "c": 9.839}, "sites": [["Ti", "2a", 0, 0, 0], ["Ti", "2b", 0.5, 0, 0.2551], ["Ti", "4d", 0, 0.239, 0.7169], ["Ti", "4e", 0.5, 0.2321, 0.5347], ["Sn", "2a", 0, 0, 0.4562], ["Bi", "2b", 0.5, 0, 0.7975]], "relaxed_in": "r²SCAN", "starting_structure": "a calculated one from the Alexandria database"}, "values": {"plasma_frequency_eV": 1.66, "rms_fermi_velocity_1e5_m_per_s": 1.86, "resistivity_times_mean_free_path_1e-16_ohm_m2": 36.2, "lowest_plasma_frequency_eV": 1.5, "highest_plasma_frequency_eV": 1.76, "resistivity_times_mean_free_path_along_best_axis_1e-16_ohm_m2": 34.6, "resistivity_times_mean_free_path_along_worst_axis_1e-16_ohm_m2": 39.2}, "ground_state": {"method": "r²SCAN", "program": "dft", "energy_above_hull_meV_per_atom": 15, "magnetic_order": "antiferromagnetic"}, "notes_on_the_results": {"notes": ["The plasma frequency is 1.76 eV along b, 1.72 along a and 1.50 along c, with a root mean square of 1.66. On their own k-mesh, these sums have 0.56 states per eV and atom at the Fermi level.", "The resistivity times λ is 34.6 × 10⁻¹⁶ Ω m² along b, 35.1 along a and 39.2 along c, with a harmonic mean of 36.2.", "The remaining notes are on the crystal's structure and ground state.", "Another structure of this formula, one from OQMD in space group Pm-3, lies 12 meV per atom below the crystal."]}, "run_times": {"this_property": ["r²SCAN single point with band energies, 3 runs (16 atoms, 336 k-points, spin-polarised): from 58 s (bands at 60 k-points) to 2.0 min (bands at 320 k-points) on 16 vCPUs (AMD EPYC), summing to 4.4 min.", "BoltzTraP2, band interpolation and Boltzmann transport, 2 runs (16 atoms): 4 s (24 bands, 132 irreducible k-points) and 5 s (22 bands, 60 irreducible k-points) on 4 vCPUs (AMD EPYC).", "Together these used 71 vCPU-minutes."]}}